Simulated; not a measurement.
{"formula": "CuBeGaSe3", "space_group": "Cm", "property": "point defect", "of": {"defect": "Ga on Cu's site"}, "method": {"name": "r²SCAN supercell at one k-point, searched from several starting structures in PBEsol, corrected for its size, and set against HSE06's band edges", "program": "VASP 6.6.1, with our DFT code for the band edges and the permittivity, and pydefect 0.10.1 for the correction"}, "notes": ["Charges from +2 to 0 were calculated, in a supercell of 54 atoms whose images lie 11.5 Å apart. There, at one mean-value k-point, away from Γ, VASP relaxed twelve defect structures with PBEsol, and then, with r²SCAN, the best at each charge that the defect held. A relaxation stops, often at its first step in the second functional, once it is predicted to gain under 4 meV more in the first or 8 meV in the second, and that gain is counted. One that runs out of steps may have up to 50 meV left. The size correction (after Kumagai and Oba) uses a static permittivity of 9.7 to 10.3 by axis.", "The remaining notes are on the crystal's structure and ground state.", "r²SCAN puts Cu's and Ag's filled d levels too high, so such a compound's gap is typically 0.6 to 1.1 eV too narrow, and can close."], "caution": "Some of these results are doubtful; see the notes after them.", "values": {"host_band_gap_eV": 1.79, "stable_charges": [2, 1, 0], "further_charges_may_be_stable": true, "transition_levels": [{"charges": "+2/+1", "above_valence_band_eV": 0.98, "below_conduction_band_eV": 0.81}, {"charges": "+1/0", "above_valence_band_eV": 1.02, "below_conduction_band_eV": 0.78}], "formation_energy_with_fermi_level_at_valence_band_top_eV": {"+2": 0.15, "+1": 1.14, "0": 2.15}, "formation_energy_with_fermi_level_in_mid_gap_eV": 1.94, "growth_for_these_energies": {"favours_the_defect": "most", "chemical_potentials_from_elements_at_0_K_eV": {"Ga": -0.47, "Cu": 0.0}, "in_equilibrium_with": ["the phases into which the crystal would decompose, in its place", "solid CuGaSe₂ from the Materials Project", "solid GaSe from the Materials Project"]}, "opposite_growth": {"chemical_potentials_from_elements_at_0_K_eV": {"Ga": -1.34, "Cu": 0.0}, "in_equilibrium_with": ["the phases into which the crystal would decompose, in its place", "solid CuGaSe₂ from the Materials Project", "solid Cu₂GaSe₃ from OQMD"], "adds_to_formation_energy_eV": 0.87}, "unpaired_electrons": {"+2": 0, "+1": 1, "0": 0}, "capture_of_a_carrier": {"charge_before": 1, "captures": "hole", "zero_phonon_line_eV": 0.98, "relaxation_energy_eV": 0.43, "mean_phonon_energy_meV": 31, "huang_rhys_factor": 13.9, "classical_barrier_to_nonradiative_capture_eV": 0.18, "emission_peak_if_radiative_eV": 0.56, "emission_width_at_300_K_eV": 0.37}}, "structure": {"cell": {"a": 12.736, "b": 3.841, "c": 5.482, "beta": 115.42}, "sites": [["Cu", "2a", 0, 0, 0], ["Be", "2a", 0.3395, 0, 0.3417], ["Ga", "2a", 0.6694, 0, 0.6829], ["Se", "2a", 0.1771, 0, 0.4139], ["Se", "2a", 0.4933, 0, 0.7338], ["Se", "2a", 0.8373, 0, 0.1153]], "relaxed_in": "r²SCAN", "starting_structure": "a calculated one, made by putting other elements into a structure from the Materials Project or the Crystallography Open Database and relaxing it with the learned potential PET-OMat"}, "ground_state": {"method": "r²SCAN", "program": "our DFT code", "energy_above_hull_meV_per_atom": 27, "magnetic_order": "none"}, "notes_on_the_results": {"notes": ["Aligned by the mean electrostatic potential, HSE06's valence-band top lies 0.58 eV below r²SCAN's, and its conduction-band bottom 0.18 eV above r²SCAN's, whose gap is 1.03 eV with the supercell's settings. Unless it is said below, a deep level stays put while those edges move, so its depth changes by that edge's shift.", "At a charge of +2, it has 4 Se at 2.41 to 2.48 Å, where Cu had 4 Se at 2.39 to 2.42 Å. At a charge of +1, with one unpaired electron and 52% of the atoms' spin on one Ga and one Se, it has 4 Se at 2.47 to 2.58 Å, where Cu had 4 Se at 2.39 to 2.42 Å. At a charge of 0, it has 3 Se at 2.47 to 2.67 Å, 1 Ga at 2.75 Å and 2 Be at 2.86 Å, where Cu had 4 Se at 2.39 to 2.42 Å (of which 1 Se is now 3.70 Å away), and lies 1.4 Å off the site.", "These energies put the crystal 27 meV per atom above its competing phases of other formulas, which is within the functional's error, so it is taken as level with them, which narrows the chemical potentials' range or fixes them.", "At a charge of +1 the defect can capture a hole from the valence-band top, which frees 0.98 eV. The atoms then move, by 3.0 amu^½ Å in mass-weighted distance, and give 0.43 eV to phonons, so the emission peaks at 0.56 eV. Of that relaxation, 0.07 eV is the correction for the cell's size, mostly for the ions' polarisation beyond it. The motion and its forces are only those within the cell. By the forces that set off that motion, the phonons' mean energy is 31 meV, and so the Huang–Rhys factor is 14. That makes the band 0.27 eV wide at half its height in the cold, and 0.37 eV at 300 K. The two states' parabolas cross 0.18 eV up, which is the classical barrier to capture without light. Any error in HSE06's gap passes into these energies. Stiff modes rule the phonons' mean energy, so the Huang–Rhys factor is a lower bound. In our tests in GaN, this method's emission peaks were 0.15 to 0.9 eV too low.", "No run was made at a negative charge, since the search stops where PBEsol shows no level of the defect's own for more electrons, so such a state isn't ruled out.", "The charge +1 is stable by only 0.02 eV, which is within this method's error, so it may not be stable at all. Only the nearest neighbours are listed, so longer bonds may be left out."], "on_the_method": {"known_error": "This sort of defect wasn't checked systematically, but donors' levels deeper than 0.1 eV were 0.4 eV from measured ones on average, and anion vacancies' 0.6 eV; formation energies were 0.5 eV off for Schottky and Frenkel pairs, nearly all in halides, and a like calculation of neutral oxygen vacancies was 0.8 eV off."}}, "run_times": {"this_property": ["Our DFT code, r²SCAN single point (6 atoms, 72 k-points): 5 s on 4 vCPUs (AMD EPYC 9R45).", "Our DFT code, HSE06 single point with band energies (6 atoms, 135 k-points, bands at 4 k-points): 91 s on 16 vCPUs (AMD EPYC).", "Our DFT code, r²SCAN single point with band energies (6 atoms, 144 k-points, bands at 4 k-points): 9 s on 4 vCPUs (AMD EPYC).", "Our DFT code, r²SCAN DFPT Γ-point phonons, permittivity and Born charges with their ground state (6 atoms, 192 k-points, 1,296-point k-mesh for the density and further k-points of its own for the field's response): 2.0 min on 16 vCPUs (AMD EPYC).", "pydefect, finite-size charge corrections, 11 runs: 2 to 3 s each on 4 vCPUs (AMD EPYC), summing to 23 s.", "Its runs, timed or not, include those on the perfect crystal, and any on an element, but not those behind its hull of competing phases."]}}